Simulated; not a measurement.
{"formula": "Ti6Mn5Ir", "space_group": "Immm", "property": "magnetic ground state among collinear orders", "method": {"name": "r²SCAN", "program": "dft", "known_error": "On metals of V to Ni other than oxides and halides in our tests, it told rightly whether a magnet has a net moment or is an antiferromagnet in 82 of 96, made strong magnets' net moments 14% too large on average, and gave moments to 13 of 22 that have no magnetic order. Its competing phases and elements may have used any of our builds. Put on one zero, their energies agreed within 0.13 meV per atom in nine of ten, but about one magnetic run in fifty ended in another state."}, "notes": ["The moments are spins alone, and a site's is that within a sphere whose radius is about 0.4 of its atom's shortest bond.", "A label such as Ti1 counts that element's sites, in the structure's order.", "The values with spin–orbit coupling rest on a further run, with no atom moved and the spins started along c. All the others leave it out.", "Moments that are too large can reverse the polarisation's sign, as they do in iron.", "In our tests r²SCAN made most magnetic metals' net moments too large, a few by over half. A weak moment can be several times too large, and even a large one may not be real."], "caution": "Some of these results are doubtful; see the notes after them.", "values": {"magnetic_order": "ferrimagnetic", "kind_of_order_is_decided_in_this_method": true, "net_moment_μB_per_formula_unit": 3.31, "magnetisation_T": 0.23, "site_moments_μB": {"Ti1": -0.61, "Ti2": -0.65, "Mn1": 1.54, "Mn2": 1.81, "Mn3": 1.67, "Ir": 0.11}, "spin_polarisation_at_fermi_level_percent": -76, "with_spin_orbit": {"sizes_of_spin_moments_μB": {"Ti": 0.61, "Mn": {"from": 1.46, "to": 1.76}}, "net_spin_moment_μB_per_formula_unit": 3.19}, "without_it_on_the_same_k_points": {"sizes_of_spin_moments_μB": {"Ti": 0.62, "Mn": {"from": 1.47, "to": 1.76}}, "net_spin_moment_μB_per_formula_unit": 3.19}, "list_of_orders": [{"order": "the ground state's order (spins opposed in all of the Mn3–Ti2 pairs at 2.56 Å, all of the Mn2–Ti2 pairs at 2.60 Å, none of the Mn2–Mn3 pairs at 3.02 Å and none of the Mn1–Mn3 pairs at 4.23 Å)", "energy_meV_per_magnetic_atom": 0}, {"order": "spins opposed in none of the Mn3–Ti2 pairs at 2.56 Å, 2/3 of the Mn2–Ti2 pairs at 2.60 Å, none of the Mn2–Mn3 pairs at 3.02 Å and all of the Mn1–Mn3 pairs at 4.23 Å (0.2 μB on Ti and 0.5 to 1.8 μB on Mn)", "energy_meV_per_magnetic_atom": 75}, {"order": "spins opposed in all of the Mn3–Ti2 pairs at 2.56 Å, 2/3 of the Mn2–Ti2 pairs at 2.60 Å, none of the Mn2–Mn3 pairs at 3.02 Å and none of the Mn1–Mn3 pairs at 4.23 Å (0.2 μB on Ti and 0.3 to 1.6 μB on Mn)", "energy_meV_per_magnetic_atom": 102}]}, "structure": {"cell": {"a": 4.27, "b": 6.042, "c": 12.769}, "sites": [["Ti", "4g", 0, 0.2438, 0], ["Ti", "8l", 0, 0.2531, 0.3312], ["Mn", "2b", 0, 0.5, 0.5], ["Mn", "4i", 0, 0, 0.1665], ["Mn", "4j", 0.5, 0, 0.3316], ["Ir", "2c", 0.5, 0.5, 0]], "relaxed_in": "r²SCAN", "starting_structure": "a calculated one from the Alexandria database"}, "ground_state": {"method": "r²SCAN", "program": "dft", "energy_above_hull_meV_per_atom": 0}, "notes_on_the_results": {"notes": ["By their coarse meshes of k-points, the list's energies can be several meV off.", "The polarisation is averaged over about 0.1 eV, and is negative since it favours the minority spin.", "No state is clearly lower than this one, of those found from 77 collinear starts. The list's distances and energies, per Mn, are from rougher runs with fewer k-points, on the structure relaxed from parallel spins. Some spins of a parallel start turned over by themselves, so there is no relaxed parallel state to compare with. One of the rougher runs did end with its spins parallel on Mn1 with Mn3 opposed (no moment on Ti and 0.6 to 1.7 μB on only 3/5 of the Mn), at +141 on the list's scale. The list leaves out further states, from +123 up."]}}